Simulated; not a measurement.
{"formula": "K2PrI5", "space_group": "Pnma", "property": "large polarons", "method": {"name": "r²SCAN+rVV10, by Fröhlich's model and Feynman's solution of it, from the band masses, the Born charges and the vibrations at Γ, with the response to a field in r²SCAN", "program": "our DFT code", "known_error": "In our tests on six simple semiconductors and halides, the electrons' coupling lay within 20% of the value that follows from measurements in five (listed by Devreese, arXiv:cond-mat/0004497) and was half of it in CuCl (whose measured phonon we took from memory), and holes, edges of d or f bands and compounds of Pb, Bi or Po weren't tested; none of those tests used our PAW files with 4f in the core."}, "notes": ["Spin–orbit coupling is left out. Where an edge is made of the levels of I, other than s levels, it can change that carrier's mass severalfold, and the other values change with the mass.", "With 4f held in the core, the band edges are those of the other electrons, and the real crystal may have a 4f level between them.", "Masses are in electron masses, at the polar phonons' energy from each band edge, and α is the Fröhlich coupling. The model leaves out short-range forces, which can trap a carrier whatever its α.", "Here k is in the reciprocal vectors of the cell that is given.", "The remaining notes are on the crystal's structure and ground state.", "Pr is calculated as trivalent, with its 4f electrons held in the core, so their moment and levels are left out. Its PAW file is pslibrary's, regenerated with an added f projector that was set by agreement with VASP.", "The gap in r²SCAN+rVV10 is usually too narrow, but the 4f levels that are left out, above all Pr's and Tb's, can really lie inside a wide gap, and make the real one narrower still.", "With spin–orbit coupling a gap in r²SCAN+rVV10 is usually too narrow, so it needn't be nearer the real one than the gap without.", "The ground state's values with spin–orbit coupling are our DFT code's without it, plus the changes that VASP finds in r²SCAN, since our DFT code can't add it with our PAW files that hold 4f electrons in the core."], "caution": "Some of these results are doubtful; see the notes after them.", "structure": {"cell": {"a": 14.179, "b": 9.82, "c": 9.051}, "sites": [["K", "8d", 0.1727, 0.0048, 0.0622], ["Pr", "4c", 0.0067, 0.25, 0.5834], ["I", "4c", 0.0048, 0.25, 0.941], ["I", "4c", 0.1863, 0.25, 0.3701], ["I", "4c", 0.2876, 0.25, 0.8373], ["I", "8d", 0.0776, 0.5471, 0.6736]], "relaxed_in": "r²SCAN+rVV10", "starting_structure": "a calculated one from the Materials Project"}, "values": {"electron_frohlich_coupling": 4.66, "electron_polaron_binding_meV": 82, "electron_polaron_mass_m_e": 5.8, "hole_frohlich_coupling": 4.05, "hole_polaron_binding_meV": 70, "hole_polaron_mass_m_e": 3.7, "mean_longitudinal_polar_phonon_meV": 16}, "ground_state": {"method": "r²SCAN+rVV10", "program": "our DFT code", "energy_above_hull_meV_per_atom": 0, "magnetic_order_without_4f_moments": "none"}, "notes_on_the_results": {"notes": ["ε∞ is 3.94 and ε₀ is 7.72, and 1/ε∞ − 1/ε₀, as a mean over directions, is 0.124. The longitudinal polar modes that screen most lie between 11 and 19 meV.", "Electrons, at the zone-boundary point k = (0, 0, 0.5): the conductivity mass is 1.6, and α uses ⟨√m⟩² = 1.6, over 2 bands. Summed over the polar modes, α is 4.66, and with a mean phonon of 16 meV the length √(ħ/2mω) is 11.9 Å. The polaron is bound by 81.7 meV, and its mass is 5.8. The bands' mixing, which is left out, would make the polaron heavier. By direction and band, the masses run from about 1.1 to 3.4 or more, so one mass stands for them only roughly.", "Holes, at Γ: the conductivity mass is 1.2, and α uses ⟨√m⟩² = 1.2. Summed over the polar modes, α is 4.05, and with a mean phonon of 16 meV the length √(ħ/2mω) is 13.7 Å. The polaron is bound by 70.3 meV, and its mass is 3.7. With the band's anisotropy, the coupling adds to the polaron's mass, to first order, as α = 4.86 would in a round band. By direction and band, the masses run from about 0.41 to 2.5 or more, so one mass stands for them only roughly. The band is no ellipsoid, and by a rough estimate its warping could change the polaron's mass by a tenth to a fifth.", "Each band within 0.12 eV of an edge is calculated out to 0.4 Å⁻¹ from it, and interpolated smoothly between the calculated directions. The conductivity mass is from the carriers' mean squared speed in those bands, by Boltzmann's weights. Their kT is set to two fifths of the phonons' energy, so that a parabolic band's current would be carried at that energy.", "For the coupling and the range of masses, a band is taken as a parabola in each direction, which understates α and the polaron's mass where it flattens further out. Where it doesn't reach the phonons' energy, the parabola is fitted where it comes nearest to that, and is rough. In the coupling, a split-off band counts by its Boltzmann factor at 300 K, or is left out if it's over 0.04 eV away and flat in some direction. A polaron's mass is the conductivity mass times the factor that Feynman's whole solution gives for the ellipsoid that best fits its band.", "The remaining notes are on the crystal's structure and ground state.", "The ground state's band edges weren't searched for again with spin–orbit coupling, so its gap with that may be too wide."]}, "run_times": {"this_property": ["Our DFT code, r²SCAN+rVV10 finite-difference Γ-point phonons with their ground state (32 atoms, 8 k-points): 25 min on 16 vCPUs (AMD EPYC).", "Our DFT code, r²SCAN DFPT permittivity and Born charges with their ground state (32 atoms, 8 k-points, 48-point k-mesh for the field's response in a reduced basis): 20 min on 16 vCPUs (Intel Xeon).", "Our DFT code, r²SCAN+rVV10 single point with band energies, 4 runs (32 atoms, 8 k-points): from 27 s (bands at 8 k-points) to 82 s (bands at 56 k-points) on 16 vCPUs (Intel Xeon), summing to 3.7 min.", "Together these used 13 vCPU-hours."]}}